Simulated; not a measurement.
{"formula": "La2MgRh3Sb4", "space_group": "P-4m2", "property": "Mössbauer parameters", "of": {"nucleus": "121Sb"}, "method": {"name": "r²SCAN", "program": "dft", "known_error": "In our tests its isomer shifts missed 16 measured ones by 0.5 mm/s on average, and its quadrupole couplings missed 83 measured ones of various elements, three of them Sb's, by 10% in the median."}, "notes": ["The parameters are for atoms at rest. Velocities are for the γ ray of 37.13 keV. The coupling is eQVzz, for the ground level's tabulated quadrupole moment Q of −543 mb (Stone, IAEA, INDC(NDS)-0833, 2021). A site's number counts its element's sites in the structure's order.", "The isomer shift is against InSb, from the density at the nucleus by a straight line that is fitted to the measured shifts of 16 sites. In our tests that line put InSb itself at +0.47 mm/s, and not at zero. How well it ranks similar crystals hasn't been tested.", "Spin–orbit coupling is left out, which can move the gradients at and beside Sb. In our tests it moved some heavy elements' by next to nothing, and Bi's in Bi₂Se₃ by over half."], "structure": {"cell": {"a": 4.559, "c": 10.922}, "sites": [["La", "2g", 0, 0.5, 0.2597], ["Mg", "1a", 0, 0, 0], ["Rh", "1b", 0.5, 0.5, 0], ["Rh", "2g", 0, 0.5, 0.6163], ["Sb", "1c", 0.5, 0.5, 0.5], ["Sb", "1d", 0, 0, 0.5], ["Sb", "2g", 0, 0.5, 0.856]], "relaxed_in": "r²SCAN", "starting_structure": "a calculated one from the Alexandria database"}, "values": {"sites": {"Sb1": {"isomer_shift_mm_per_s": 1.21, "quadrupole_coupling_mm_per_s": 7.03, "Vzz_1e21_V_per_m2": -16.0, "asymmetry": 0, "Vzz_axis": "along c"}, "Sb2": {"isomer_shift_mm_per_s": 1.4, "quadrupole_coupling_mm_per_s": 6.9, "Vzz_1e21_V_per_m2": -15.7, "asymmetry": 0, "Vzz_axis": "along c"}, "Sb3": {"isomer_shift_mm_per_s": 1.96, "quadrupole_coupling_mm_per_s": 1.45, "Vzz_1e21_V_per_m2": -3.3, "asymmetry": 0.48, "Vzz_axis": "at right angles to c"}}, "mean_isomer_shift_mm_per_s": 1.63}, "ground_state": {"method": "r²SCAN", "program": "dft", "energy_above_hull_meV_per_atom": 69, "magnetic_order": "none"}, "notes_on_the_results": {"notes": ["By Löwdin's projections, Sb1's valence shell holds 1.54 s and 3.34 p electrons, of which the p orbital along the axis of Vzz holds 1.25 electrons, and the two across it 1.04 each on average; Sb2's valence shell holds 1.52 s and 3.34 p electrons, of which the p orbital along the axis of Vzz holds 1.24 electrons, and the two across it 1.05 each on average; Sb3's valence shell holds 1.57 s and 3.91 p electrons, of which the p orbital along the axis of Vzz holds 1.38 electrons, and the two across it 1.27 each on average. These counts move charge from anions to cations, so they compare only between sites with like neighbours, and to about 0.03 electron. In our tests such counts followed large changes of a gradient, but not always those of about 10%. In a few test crystals an s electron was worth about −19 mm/s of shift, and a p electron +1."]}, "run_times": {"this_property": ["r²SCAN single point with electric field gradients (10 atoms, 1,690 k-points): 34 s on 16 vCPUs (AMD EPYC).", "r²SCAN single point with electric field gradients (10 atoms, 784 k-points): 55 s on 4 vCPUs (AMD EPYC).", "r²SCAN single point (10 atoms, 384 k-points): 43 s on 4 vCPUs (AMD EPYC).", "Together these used 16 vCPU-minutes."]}}